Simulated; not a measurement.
{"formula": "Bi2S3", "space_group": "Pnma", "property": "point defect", "of": {"defect": "Pb on Bi's site", "site": ["Bi", "4c", 0.0133, 0.25, 0.1743]}, "method": {"name": "r²SCAN+rVV10 supercell at one k-point, searched from several starting structures in PBEsol, corrected for its size, and set against HSE06's band edges", "program": "VASP 6.6.1, with our DFT code for the band edges and the permittivity, and pydefect 0.10.1 for the correction", "known_error": "Twenty-four acceptors' levels were 0.26 eV from measured ones on average, and mostly too deep; formation energies were 0.5 eV off for Schottky and Frenkel pairs, nearly all in halides, and a like calculation of neutral oxygen vacancies was 0.8 eV off."}, "notes": ["Charges from +3 to −1 were calculated, in a supercell of 60 atoms whose images lie 11.1 Å apart. There, at one mean-value k-point, away from Γ, VASP relaxed 15 defect structures with PBEsol, and then, with r²SCAN+rVV10, the best at each charge that the defect held. A relaxation stops, often at its first step in the second functional, once it is predicted to gain under 4 meV more in the first or 8 meV in the second, and that gain is counted. One that runs out of steps may have up to 50 meV left. The size correction (after Kumagai and Oba) uses a static permittivity of 19 to 95 by axis. Of two sites it is on the one that is lowest at a charge of −1, by 0.04 eV in PBEsol. Its other charges were started only there, and on another site its levels may differ.", "Spin–orbit coupling is left out, and could move a level in the 6p shell of Pb by half an eV or more, though hardly one in its 6s shell.", "This Pb has no valence electron left to give once the defect's charge is +1, so at +3 the further holes are on the host's atoms, some of which may have formed a new bond. Only the nearest neighbours are listed, so longer bonds may be left out.", "The remaining notes are on the crystal's structure and ground state.", "Without spin–orbit coupling, the gap in r²SCAN+rVV10 of a compound of Pb, Bi or Po can be far wider than the real one, as it is in PbTe and Bi₂Te₃.", "With spin–orbit coupling a gap in r²SCAN+rVV10 is usually too narrow, so it needn't be nearer the real one than the gap without."], "caution": "The crystal's structure or ground state is in some doubt; see the notes after the results.", "structure": {"cell": {"a": 11.361, "b": 3.987, "c": 11.076}, "sites": [["Bi", "4c", 0.0133, 0.25, 0.1743], ["Bi", "4c", 0.3393, 0.25, 0.9672], ["S", "4c", 0.0491, 0.25, 0.6286], ["S", "4c", 0.2141, 0.25, 0.3067], ["S", "4c", 0.3784, 0.25, 0.5572]], "relaxed_in": "r²SCAN+rVV10", "starting_structure": "a measured one from the Crystallography Open Database"}, "values": {"host_band_gap_eV": 1.99, "stable_charges": [3, 1, -1], "further_charges_may_be_stable": true, "transition_levels": [{"charges": "+3/+1", "above_valence_band_eV": 0.4, "below_conduction_band_eV": 1.58}, {"charges": "+1/-1", "above_valence_band_eV": 0.72, "below_conduction_band_eV": 1.27}], "formation_energy_with_fermi_level_at_valence_band_top_eV": {"+3": -0.96, "+2": -0.52, "+1": -0.16, "0": 1.17, "-1": 1.28}, "formation_energy_with_fermi_level_in_mid_gap_eV": 0.29, "growth_for_these_energies": {"favours_the_defect": "most", "chemical_potentials_from_elements_at_0_K_eV": {"Pb": -1.36, "Bi": -1.14}, "in_equilibrium_with": ["elemental S", "solid PbBi₂S₄ from the Materials Project"]}}, "ground_state": {"method": "r²SCAN+rVV10", "program": "our DFT code", "energy_above_hull_meV_per_atom": 0, "magnetic_order": "none"}, "notes_on_the_results": {"notes": ["Aligned by the mean electrostatic potential, HSE06's valence-band top lies 0.29 eV below r²SCAN+rVV10's, and its conduction-band bottom 0.09 eV above r²SCAN+rVV10's, whose gap is 1.60 eV with the supercell's settings. These values leave out spin–orbit coupling, which narrows the ground state's gap by 0.47 eV. Unless it is said below, a deep level stays put while those edges move, so its depth changes by that edge's shift.", "The level (+3/+1) takes more than one electron at once, but there the charge +2 lies 0.04 eV higher, so near that a negative U isn't shown. The level (+1/−1) takes more than one electron at once (negative U), and there the charge 0 lies 0.61 eV higher.", "At a charge of −1, it has 7 S at 2.84 to 3.34 Å, where Bi had 7 S at 2.68 to 3.41 Å. At a charge of +1, it has 7 S at 2.80 to 3.15 Å, where Bi had 6 S at 2.68 to 3.04 Å, and lies 0.4 Å off the site, and 2 S atoms have moved 0.8 to 0.9 Å off their sites. At a charge of +3, it has 5 S at 2.62 to 2.75 Å, where Bi had 6 S at 2.68 to 3.04 Å, and lies 0.7 Å off the site, and one S atom has moved 1.3 Å off its site.", "With the Fermi level less than 0.32 eV above the valence-band top, or less than 0.71 eV below the conduction-band bottom, its energy is below zero, so it would form until it had pushed the Fermi level back.", "The remaining notes are on the crystal's structure and ground state.", "Only estimates put some other structures of this formula higher, so one may still be lower. They rest partly on a stored DFT result in ABINIT's r²SCAN, shifted by a fit to the scale of our DFT code's r²SCAN+rVV10, and partly on a structure that a learned potential relaxed, and DFT didn't."]}, "run_times": {"this_property": ["Our DFT code, r²SCAN single point, 2 runs (20 atoms): 8 s (20 k-points) and 15 s (90 k-points) on 4 vCPUs (AMD EPYC).", "Our DFT code, r²SCAN single point with band energies, 3 runs (20 atoms, 20 k-points): from 5 s (bands at 22 k-points) to 7 s (bands at 44 k-points) on 16 vCPUs (AMD EPYC), summing to 19 s.", "Our DFT code, r²SCAN single point with band energies, 3 runs (20 atoms): from 9 s (20 k-points, bands at 10 k-points) to 18 s (48 k-points, bands at 4 k-points) on 4 vCPUs (AMD EPYC), summing to 36 s.", "Our DFT code, HSE06 single point with band energies (20 atoms, 24 k-points, bands at 5 k-points): 73 s on 32 vCPUs (AMD EPYC).", "Our DFT code, r²SCAN DFPT Γ-point phonons, permittivity and Born charges with their ground state (20 atoms, 32 k-points, 108-point k-mesh for the density and further k-points of its own for the field's response): 1.8 min on 16 vCPUs (AMD EPYC).", "pydefect, finite-size charge corrections, 16 runs: 2 to 4 s each on 4 vCPUs (Intel Xeon), summing to 37 s.", "Its runs, timed or not, include those on the perfect crystal, and any on an element, but not those behind its hull of competing phases."]}}